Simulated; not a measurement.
{"formula": "BaCd", "space_group": "Pm-3m", "property": "optical response and colour of a metal", "method": {"name": "r²SCAN", "program": "dft", "known_error": "In our tests on 21 metals, its reflectance near 633 nm missed the measured one by 4 percentage points in the median, but by 19 to 28 in copper, TiN and AuAl₂, and in an earlier test by 38 in VN."}, "notes": ["The spectrum is that of independent particles, without local fields or spin–orbit coupling. The free electrons' damping isn't calculated, but taken as 0.1 eV. The transitions between bands are smeared by 0.1 eV, and their lifetimes, which would smooth peaks and dips, are left out.", "A reflectance is a flat surface's at normal incidence, and the colour is that of its mirror reflection in daylight. They and ε are means over polarisations. The film is free-standing and has that mean ε, and the sunlight is AM1.5G. The sphere is far smaller than the wavelength, and a value for a range is a mean over photon energy. The dip is the lowest clear local minimum from 390 to 750 nm, and its place is only rough.", "The lowest plasmon is taken as the first energy at which ε₁ rises through zero with an ε₂ under 2, or under 5 if that zero is sharp. The strongest peak of energy loss can lie far higher."], "structure": {"cell": {"a": 4.238}, "sites": [["Ba", "1a", 0, 0, 0], ["Cd", "1b", 0.5, 0.5, 0.5]], "relaxed_in": "r²SCAN", "starting_structure": "a calculated one from the Materials Project"}, "values": {"unscreened_plasma_energy_of_free_electrons_eV": 4.6, "lowest_plasmon_eV": 7.73, "interband_onset_eV": null, "reflectance_percent": {"450 nm": 61, "550 nm": 59, "633 nm": 50, "650 nm": 48}, "permittivity_at_633_nm": {"ε1": -2.1, "ε2": 13}, "dip_in_reflectance": {"wavelength_nm": 680, "reflectance_percent": 47}, "interband_ε2": {"0.5 eV": 32, "0.75 eV": 31, "1 eV": 25, "1.25 eV": 12, "1.5 eV": 8.3, "2 eV": 13, "3 eV": 3.4, "5 eV": 2.1}, "plasmonic_quality_−ε1/ε2_at_633_nm": 0.16, "colour_CIELAB": {"L*": 81, "a*": -8, "b*": -2, "C*": 8}, "sunlight_absorbed_by_an_opaque_piece_percent": 38, "daylight_through_a_10_nm_film_percent": 34, "absorption_of_a_small_sphere_in_water_um2_per_um3": {"400 to 700 nm": 40, "700 to 1350 nm": 9.8}, "mean_interband_ε2_from_800_to_2500_nm": 21}, "ground_state": {"method": "r²SCAN", "program": "dft", "energy_above_hull_meV_per_atom": 0, "magnetic_order": "none"}, "notes_on_the_results": {"notes": ["The mean ε₁ first rises through zero at 3.35 eV, but with an ε₂ of 3.4 that is too damped to count as a plasmon. With such a loss a zero counts only if its width is under a fifth of its energy, and this one's width is 0.82 eV. The lowest zero that is sharp, or has little loss, is the plasmon at 7.73 eV.", "Up to 8 eV, the mean ε₂ of the transitions between bands has local peaks of 13 at 2.1 eV and 8.3 at 3.9 eV. It is already over 1 at 0.3 eV, the lowest energy that is looked at, so no onset is given. A clear window, in which it stays under 1 just above the plasmon, is looked for only where the plasmon lies under 5 eV.", "Between 0.5 and 5 eV, a small sphere of it in water absorbs with its most prominent peak at 4.84 eV, where its cross-section for each volume is 169 μm² per μm³ and ε is −2.3 + 2.4i. The sphere's plasmon needs ε₁ near −3.5 and a small ε₂."]}, "run_times": {"this_property": ["r²SCAN single point with independent-particle optics (2 atoms, 864 k-points, 26 empty bands): 26 s on 4 vCPUs (AMD EPYC)."]}}